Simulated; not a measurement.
{"formula": "La2IrPtZn4", "space_group": "Amm2", "property": "relaxed structure and formation energy", "method": {"name": "r²SCAN", "program": "our DFT code", "known_error": "On alloys and other crystals with few anions or none in our tests, it missed measured formation enthalpies by 0.05 eV per atom and volumes by 1.5% on average. Its competing phases and elements may have used any of our builds. Put on one zero, their energies agreed within 0.13 meV per atom in nine of ten, but about one magnetic run in fifty ended in another state."}, "notes": ["A learned potential took the relaxation's first steps, and DFT finished it. No distortion of lower symmetry was looked for, except any that an order of spins or orbitals brings, so the crystal may be unstable against one.", "The values with spin–orbit coupling rest on a further run, with no atom moved. All the others leave it out. In our tests on six compounds, our DFT code and VASP differed by 0.01 eV per atom on average in the coupling's effect on the formation energy.", "The hull is built from a list of measured and predicted phases of these elements, in the same method. Most of those were relaxed by a learned potential and then loosely by DFT, which in a few left the potential's cell as it was.", "In our tests the cohesive energies of 22 transition metals missed by 0.4 eV per atom on average, and a compound carries its elements' errors in proportion.", "The states at the Fermi level are averaged over about 0.1 eV.", "A label such as La1 counts that element's sites, in the structure's order.", "The formation energy is relative to double hcp La, fcc Ir, fcc Pt and hcp Zn.", "Our list of phases has no other structure of this formula, so none was compared."], "values": {"formation_energy_eV_per_atom": -0.665, "energy_above_hull_meV_per_atom": 15, "cohesive_energy_eV_per_atom": 3.98, "band_gap_eV": 0.0, "states_at_fermi_level_per_eV_per_atom": 0.45, "unenhanced_sommerfeld_coefficient_mJ_per_K2_per_mol_of_atoms": 1.05, "density_g_per_cm3": 9.61, "volume_Å3_per_atom": 20.01, "magnetic_order": "none", "formation_energy_with_spin_orbit_eV_per_atom": -0.649, "band_gap_with_spin_orbit_eV": 0.0, "states_at_fermi_level_with_spin_orbit_per_eV_per_atom": 0.45, "dimensions_of_bonding": 3, "is_polar": true, "nearest_neighbours_Å": {"Ir–Zn": 2.62, "Pt–Zn": 2.65, "La–Ir": 2.79, "La–Pt": 2.84}, "neighbours": {"La1": "3 Ir (1 at 2.79 and 2 at 3.06 Å) and 10 Zn (2 at 3.21, 4 at 3.22 and 4 at 3.37 Å)", "La2": "3 Pt (1 at 2.84 and 2 at 3.02 Å) and 10 Zn (2 at 3.20, 4 at 3.24 and 4 at 3.42 Å)", "Ir": "6 Zn (4 at 2.62 and 2 at 2.65 Å) and 3 La (1 at 2.79 and 2 at 3.06 Å)", "Pt": "6 Zn (4 at 2.65 and 2 at 2.68 Å) and 3 La (1 at 2.84 and 2 at 3.02 Å)", "Zn1": "2 Ir at 2.62 Å, 1 Pt at 2.68 Å, 4 Zn (2 at 2.93, 1 at 3.00 and 1 at 3.22 Å) and 5 La (1 at 3.21, 2 at 3.24 and 2 at 3.37 Å)", "Zn2": "1 Ir at 2.65 Å, 2 Pt at 2.65 Å, 4 Zn (2 at 2.93, 1 at 3.10 and 1 at 3.22 Å) and 5 La (1 at 3.20, 2 at 3.22 and 2 at 3.42 Å)"}, "lowest_mixture_of_other_formulas": [{"formula": "LaPtZn", "space_group": "Pnma", "share_of_atoms": 0.375, "formation_energy_eV_per_atom": -0.972, "structure_is_by_analogy": true}, {"formula": "LaIr2Zn3", "space_group": "P6/mmm", "share_of_atoms": 0.25, "formation_energy_eV_per_atom": -0.569, "structure_is_from": "Alexandria"}, {"formula": "LaZn4", "space_group": "Cmcm", "share_of_atoms": 0.208, "formation_energy_eV_per_atom": -0.372, "structure_is_from": "the Materials Project"}, {"formula": "LaIrZn2", "space_group": "Pnma", "share_of_atoms": 0.167, "formation_energy_eV_per_atom": -0.572, "structure_is_from": "Alexandria"}], "energy_above_that_mixture_meV_per_atom": 15}, "structure": {"cell": {"a": 7.673, "b": 4.141, "c": 10.077}, "sites": [["La", "2a", 0, 0, 0], ["La", "2b", 0.5, 0, 0.1311], ["Ir", "2a", 0, 0, 0.2764], ["Pt", "2b", 0.5, 0, 0.8497], ["Zn", "4c", 0.1956, 0, 0.7185], ["Zn", "4c", 0.2982, 0, 0.4091]], "relaxed_in": "r²SCAN", "before_relaxation": {"source": "a calculated one from the Open Quantum Materials Database", "space_group": "Amm2", "cell": {"a": 7.812, "b": 4.127, "c": 10.064}, "sites": [["La", "2a", 0, 0, 0], ["La", "2b", 0.5, 0, 0.1316], ["Ir", "2a", 0, 0, 0.2799], ["Pt", "2b", 0.5, 0, 0.8483], ["Zn", "4c", 0.1973, 0, 0.7171], ["Zn", "4c", 0.2968, 0, 0.412]]}}, "notes_on_the_results": {"notes": ["No lower state came from starting with parallel spins."]}, "run_times": {"relaxation_and_ground_state": ["The learned potential PET-MAD, first guess at the structure, which DFT may not use (8 atoms): 13 s on 4 vCPUs (AMD EPYC).", "Our DFT code, r²SCAN single point, 5 runs (8 atoms): from 15 s (72 k-points, spin-polarised) to 38 s (600 k-points) on 4 vCPUs (AMD EPYC), summing to 2.0 min.", "Our DFT code, r²SCAN relaxation, 2 runs (8 atoms): 14 s (240 k-points, 7 steps) and 28 s (600 k-points, 6 steps) on 16 vCPUs (AMD EPYC).", "Our DFT code, r²SCAN single point with band energies (8 atoms, 288 k-points, bands at 270 k-points): 15 s on 16 vCPUs (AMD EPYC).", "Our DFT code, r²SCAN single point with density of states (8 atoms, 108 k-points, 864-point k-mesh for the density of states): 32 s on 4 vCPUs (AMD EPYC).", "Our DFT code, r²SCAN+SOC single point with density of states (8 atoms, 108 k-points, 864-point k-mesh for the density of states): 34 s on 16 vCPUs (AMD EPYC).", "Together these used 35 vCPU-minutes."]}}